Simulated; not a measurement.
{"material": "amorphous SiO₂/largely crystalline HfO₂ with an oxide layer of La", "family": "dipole layers between amorphous silica and largely crystalline hafnia", "design": {"dopant": "La", "codopant": null, "share": 50}, "added_cations_1e14_per_cm2": {"La": 7.26}, "method": "Learned potentials made this structure. NEP89 quenched the two films, and PET-MAD relaxed them, and then, with every mass set to 25 u, melted the middle of the stack at 5000 K, held it at 3200 K for 4.5 ps, cooled it to 1400 K in 9 ps and then to 100 K, and relaxed it. r²SCAN at 500 eV (PAW, Γ point, dipole correction) then relaxed it for up to 12 steps, towards 0.12 eV/Å. Atoms tagged 0 stayed where the potentials put them, and those tagged 2 moved as one body. The undoped stacks' and crystalline oxides' values were calculated beforehand in the DFT code, with the same PAW files. A threshold shift is the vacuum step of a blank, which is the same stack with a layer of HfO₂, less this stack's.", "check_against_measurements": "This method missed its check: for six elements, differences between mean shifts were 0.32 V off, where 0.25 was allowed and predicting no change gives 0.44. That supports a large change's direction, and not its size. The other quantities are unchecked.", "limits": "There is no silicon channel, gate metal or fixed charge, and the layer was put at the interface by hand. The potentials have no explicit long-range electrostatics. PET-MAD's energies favour large dipoles more than r²SCAN's do, so it probably exaggerates differences between layers. The slab's free faces can set its gap. The melt's height is fixed by an assumed volume for each oxide, which the added thickness mostly repeats.", "note": "This is one small glass. Its step scatters from glass to glass by 0.6 to 1.2 V, depending on the layer, so only the mean of many is a prediction. A state's shares are as the DFT code divides it among the atoms, and another division would give other shares.", "zero_of_the_shifts": "The blank only adds HfO₂ to HfO₂, which should shift nothing, yet its vacuum step lies 0.26 ± 0.05 V from that of the stack with no layer, for an unknown cause. So the zero of these shifts is unsure by about that much, and those from the blank were mostly more negative than the measured ones.", "threshold_shift_of_all_cells_V": {"mean": -0.573, "standard_error": 0.06, "cells": 127, "mean_from_the_stack_with_no_layer": -0.309}, "r2SCAN": {"vacuum_step_hafnia_less_silica_eV": -1.119, "slab_gap_eV": 4.491, "highest_filled_state_shares": {"Si": 0.0, "O": 0.95, "Hf": 0.04, "La": 0.01}, "lowest_empty_state_shares": {"Si": 0.03, "O": 0.44, "Hf": 0.21, "La": 0.32}, "threshold_shift_V": -0.964, "largest_force_left_eV_per_angstrom": 0.094, "dopants": {"La": {"effective_coordination_number": 4.83, "oxygen_bond_angstrom": 2.384, "share_of_its_oxygens_on_Si": 0.52, "share_of_its_oxygens_on_Hf": 0.48}}, "Si_O_Si_bridges": 41, "oxygens_on_one_Si": 14, "O_O_bonds": 0}, "structure_from_the_learned_potentials": {"cell_angstrom": [10.5, 10.5, 30.0], "elements": "Si Si Si O O Si O Si O O O O O Si O Si O Si O O O Si O O Si O O O O O Si Si Si O Si Si O Si O O O O Si O Si O O O O O Si Si O O O Si Si O O O Si O O Si O O O O O O O O Hf O O O Hf O O O O O O O O O O O Hf Hf O O O O Hf O Hf Hf Hf Hf Hf O O O O Hf O Hf O Hf Hf O O O O Hf O O Hf O Hf Hf Hf O O Hf Hf O Hf Hf O O O O Hf O O O O O O O O O La La O O O La O O La O La O O La La O La O O O", "tags": "10000010011110101010001000001111110011000001101000111111111011110110100012221221221222211111122111212121121212221121112221122111221221211122122111111111111111111111", "positions_angstrom": [[3.102, 10.317, 12.394], [4.351, 6.326, 9.06], [2.448, 8.462, 8.211], [2.838, 4.144, 6.371], [7.627, 9.33, 5.513], [5.653, 1.527, 7.96], [5.336, 0.572, 9.192], [7.677, 0.293, 6.208], [6.146, 0.677, 6.641], [9.763, 1.57, 12.561], [8.165, 6.563, 10.065], [4.018, 6.423, 10.641], [4.154, 9.928, 11.16], [7.079, 5.138, 6.313], [9.896, 6.232, 14.254], [1.261, 4.443, 6.621], [1.701, 0.074, 14.729], [0.442, 7.311, 6.562], [2.128, 3.661, 10.704], [1.574, 8.473, 6.828], [0.241, 3.421, 5.82], [9.214, 2.897, 6.136], [6.896, 6.481, 12.871], [8.537, 1.519, 5.477], [8.112, 7.9, 6.143], [5.745, 7.101, 8.902], [7.882, 7.853, 7.764], [10.353, 6.924, 8.012], [10.121, 3.518, 10.56], [1.742, 9.623, 11.831], [0.245, 7.22, 9.588], [0.878, 6.802, 14.511], [9.504, 1.578, 14.204], [0.606, 5.801, 10.307], [7.291, 6.694, 8.753], [4.309, 4.074, 7.049], [2.971, 9.71, 18.75], [6.738, 0.913, 15.274], [3.362, 9.729, 8.559], [4.557, 2.524, 7.362], [8.149, 4.062, 5.752], [8.451, 0.153, 7.625], [8.473, 1.536, 8.494], [7.357, 0.997, 16.802], [3.917, 0.138, 9.725], [7.405, 5.312, 7.905], [1.443, 8.297, 9.458], [3.285, 7.091, 8.125], [7.002, 2.208, 8.564], [9.685, 7.836, 5.709], [3.55, 5.435, 15.304], [9.145, 2.385, 11.273], [7.972, 3.352, 11.838], [3.927, 4.759, 16.759], [0.017, 2.617, 14.864], [0.682, 8.474, 12.182], [3.176, 2.492, 11.131], [8.919, 1.326, 10.052], [1.465, 7.256, 13.002], [4.376, 4.826, 8.484], [0.365, 9.678, 14.695], [4.622, 3.057, 11.36], [3.696, 4.18, 14.257], [0.891, 4.256, 9.856], [0.984, 4.418, 8.24], [2.953, 1.41, 9.922], [2.886, 1.464, 12.487], [9.368, 2.627, 7.734], [10.17, 7.924, 11.019], [7.318, 6.586, 5.579], [1.026, 5.926, 5.983], [5.529, 4.662, 6.124], [1.367, 9.867, 20.349], [3.758, 6.437, 22.701], [6.245, 1.191, 24.46], [3.758, 9.937, 22.702], [6.454, 2.931, 20.384], [6.287, 6.438, 22.503], [1.04, 6.433, 22.524], [5.083, 2.97, 18.798], [6.244, 4.689, 24.457], [3.446, 1.183, 24.521], [5.048, 1.234, 20.847], [8.685, 8.185, 24.523], [1.0, 4.684, 24.48], [6.245, 8.194, 24.453], [9.014, 2.93, 22.708], [0.161, 9.749, 18.712], [6.426, 10.229, 20.465], [3.949, 7.969, 19.154], [7.619, 4.607, 20.646], [10.372, 4.77, 20.871], [4.274, 6.806, 14.813], [6.287, 9.944, 22.499], [2.297, 6.434, 24.104], [7.642, 1.274, 20.6], [1.252, 6.409, 20.377], [3.73, 4.661, 18.981], [10.132, 1.182, 23.003], [9.027, 4.794, 19.117], [7.538, 9.935, 24.088], [5.387, 8.224, 20.686], [1.042, 9.935, 22.522], [10.479, 6.387, 18.74], [2.387, 4.668, 20.524], [2.296, 2.933, 24.103], [5.052, 4.597, 20.841], [10.129, 4.682, 23.006], [5.218, 6.188, 18.879], [7.538, 6.435, 24.09], [2.296, 9.934, 24.104], [9.014, 9.933, 22.706], [2.48, 8.118, 20.676], [2.395, 1.156, 20.345], [6.289, 2.933, 22.5], [1.216, 2.939, 20.322], [5.546, 0.071, 18.669], [7.741, 3.087, 18.738], [7.537, 2.932, 24.089], [3.445, 8.184, 24.52], [4.876, 4.687, 22.984], [6.738, 9.49, 17.34], [6.411, 6.242, 20.459], [1.042, 2.929, 22.521], [3.76, 2.936, 22.704], [9.407, 8.114, 18.84], [3.753, 1.23, 18.818], [2.682, 6.472, 18.751], [4.875, 8.188, 22.982], [4.877, 1.187, 22.983], [5.079, 8.37, 17.365], [1.001, 8.186, 24.48], [8.684, 4.682, 24.521], [10.368, 3.214, 18.838], [10.13, 8.185, 23.006], [8.066, 6.836, 19.611], [10.46, 1.17, 20.806], [3.423, 1.02, 16.792], [1.001, 1.186, 24.48], [8.687, 1.181, 24.522], [8.177, 5.222, 17.286], [9.015, 6.434, 22.711], [3.444, 4.686, 24.518], [7.848, 9.544, 19.166], [6.422, 3.588, 16.886], [9.184, 1.214, 18.769], [1.896, 5.803, 15.271], [0.834, 8.241, 15.415], [5.495, 1.912, 15.045], [8.808, 5.67, 11.978], [2.546, 2.971, 18.61], [10.378, 8.174, 20.793], [2.316, 2.435, 15.372], [6.797, 4.617, 14.93], [7.836, 6.532, 15.432], [7.843, 1.645, 14.275], [3.845, 9.493, 13.552], [3.538, 9.335, 15.85], [4.83, 7.36, 12.512], [8.347, 8.285, 17.021], [5.905, 3.43, 13.198], [9.665, 0.175, 15.122], [10.213, 9.119, 13.296], [6.288, 9.84, 15.288]]}, "structure_after_r2SCAN": {"cell_angstrom": [10.5, 10.5, 30.0], "elements": "Si Si Si O O Si O Si O O O O O Si O Si O Si O O O Si O O Si O O O O O Si Si Si O Si Si O Si O O O O Si O Si O O O O O Si Si O O O Si Si O O O Si O O Si O O O O O O O O Hf O O O Hf O O O O O O O O O O O Hf Hf O O O O Hf O Hf Hf Hf Hf Hf O O O O Hf O Hf O Hf Hf O O O O Hf O O Hf O Hf Hf Hf O O Hf Hf O Hf Hf O O O O Hf O O O O O O O O O La La O O O La O O La O La O O La La O La O O O", "tags": "10000010011110101010001000001111110011000001101000111111111011110110100012221221221222211111122111212121121212221121112221122111221221211122122111111111111111111111", "positions_angstrom": [[2.734, 10.505, 12.28], [4.351, 6.326, 9.06], [2.448, 8.462, 8.211], [2.838, 4.144, 6.371], [7.627, 9.33, 5.513], [5.653, 1.527, 7.96], [5.258, 0.642, 9.226], [7.677, 0.293, 6.208], [6.146, 0.677, 6.641], [9.449, 1.838, 12.589], [8.145, 6.55, 10.057], [3.998, 6.44, 10.633], [3.9, 10.074, 11.154], [7.079, 5.138, 6.313], [9.498, 6.558, 14.262], [1.261, 4.443, 6.621], [1.127, 0.572, 14.527], [0.442, 7.311, 6.562], [1.925, 3.754, 10.688], [1.574, 8.473, 6.828], [0.241, 3.421, 5.82], [9.214, 2.897, 6.136], [6.733, 6.855, 12.8], [8.537, 1.519, 5.477], [8.112, 7.9, 6.143], [5.745, 7.101, 8.902], [7.882, 7.853, 7.764], [10.353, 6.924, 8.012], [9.905, 3.67, 10.519], [1.367, 9.928, 11.628], [0.178, 7.308, 9.569], [0.456, 7.208, 14.404], [8.925, 1.851, 14.155], [0.479, 5.906, 10.33], [7.291, 6.694, 8.753], [4.309, 4.074, 7.049], [2.232, 10.075, 18.569], [6.16, 1.138, 15.096], [3.362, 9.729, 8.559], [4.557, 2.524, 7.362], [8.149, 4.062, 5.752], [8.451, 0.153, 7.625], [8.473, 1.536, 8.494], [6.754, 1.252, 16.623], [3.793, 0.245, 9.678], [7.405, 5.312, 7.905], [1.46, 8.287, 9.467], [3.285, 7.091, 8.125], [7.002, 2.208, 8.564], [9.685, 7.836, 5.709], [3.113, 5.673, 15.098], [8.909, 2.553, 11.218], [7.682, 3.502, 11.7], [3.348, 5.025, 16.6], [-0.787, 2.986, 14.946], [0.293, 8.801, 12.004], [2.973, 2.572, 10.958], [8.86, 1.384, 10.071], [0.99, 7.58, 12.874], [4.376, 4.826, 8.484], [-0.13, 10.07, 14.472], [4.449, 3.088, 11.079], [3.069, 4.35, 14.143], [0.714, 4.366, 9.841], [0.984, 4.418, 8.24], [2.771, 1.486, 9.742], [2.647, 1.638, 12.32], [9.368, 2.627, 7.734], [9.936, 8.168, 10.783], [7.318, 6.586, 5.579], [1.026, 5.926, 5.983], [5.529, 4.662, 6.124], [0.59, 10.212, 20.169], [2.95, 6.78, 22.514], [5.437, 1.534, 24.273], [2.95, 10.279, 22.516], [5.685, 3.26, 20.208], [5.479, 6.78, 22.316], [0.232, 6.776, 22.337], [4.33, 3.308, 18.635], [5.436, 5.031, 24.27], [2.637, 1.526, 24.334], [4.247, 1.558, 20.65], [7.877, 8.528, 24.336], [0.191, 5.026, 24.293], [5.437, 8.536, 24.266], [8.206, 3.273, 22.522], [-0.598, 10.076, 18.536], [5.641, 10.557, 20.274], [3.166, 8.29, 18.974], [6.828, 4.94, 20.48], [9.587, 5.109, 20.694], [4.113, 6.827, 14.569], [5.479, 10.287, 22.312], [1.488, 6.777, 23.917], [6.85, 1.594, 20.449], [0.475, 6.734, 20.194], [2.988, 4.995, 18.828], [9.324, 1.525, 22.817], [8.241, 5.112, 18.958], [6.73, 10.278, 23.901], [4.594, 8.569, 20.504], [0.233, 10.278, 22.336], [9.709, 6.704, 18.561], [1.608, 4.994, 20.351], [1.488, 3.276, 23.916], [4.264, 4.939, 20.656], [9.321, 5.025, 22.819], [4.441, 6.543, 18.718], [6.729, 6.778, 23.904], [1.488, 10.277, 23.917], [8.206, 10.276, 22.52], [1.697, 8.458, 20.483], [1.611, 1.511, 20.172], [5.481, 3.276, 22.314], [0.433, 3.281, 20.14], [4.83, 0.443, 18.455], [6.975, 3.395, 18.583], [6.729, 3.274, 23.903], [2.637, 8.527, 24.333], [4.068, 5.03, 22.797], [6.021, 9.759, 17.179], [5.639, 6.587, 20.283], [0.234, 3.271, 22.334], [2.952, 3.278, 22.518], [8.65, 8.432, 18.677], [3.019, 1.585, 18.697], [1.908, 6.784, 18.576], [4.067, 8.531, 22.795], [4.069, 1.529, 22.797], [4.325, 8.705, 17.221], [0.193, 8.528, 24.294], [7.875, 5.024, 24.334], [9.605, 3.548, 18.658], [9.322, 8.527, 22.819], [7.307, 7.164, 19.468], [9.682, 1.506, 20.628], [2.764, 1.458, 16.656], [0.193, 1.529, 24.294], [7.879, 1.524, 24.335], [7.366, 5.532, 17.172], [8.207, 6.777, 22.524], [2.636, 5.029, 24.332], [7.086, 9.841, 19.019], [5.713, 3.846, 16.677], [8.406, 1.527, 18.615], [1.549, 6.288, 15.144], [0.399, 8.678, 15.232], [4.949, 2.163, 14.861], [8.594, 5.774, 12.032], [1.783, 3.318, 18.405], [9.598, 8.513, 20.615], [1.568, 2.946, 15.436], [6.417, 4.734, 14.692], [7.265, 6.77, 15.253], [7.269, 1.761, 14.034], [3.279, 9.635, 13.498], [2.859, 9.85, 15.77], [4.635, 7.66, 12.415], [7.612, 8.557, 16.864], [5.52, 3.557, 12.993], [9.118, 0.423, 15.008], [9.781, 9.491, 13.057], [5.659, 10.086, 15.126]]}, "run_times": ["melt and quench of 2 cells with the learned potential PET-MAD, 64 runs (164 atoms): 2,375 to 5,383 s each on 4 vCPUs (AMD EPYC, Intel Xeon).", "r²SCAN relaxation, 128 runs (164 atoms): 133 to 978 s each on 16 vCPUs (AMD EPYC, Intel Xeon).", "HSE06 single point, 4 runs (164 atoms): 462 to 799 s each on 16 vCPUs (AMD EPYC, Intel Xeon)."]}